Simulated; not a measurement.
{"formula": "Sn", "space_group": "Fd-3m", "property": "the optical frequencies, with the atoms that move in each", "method": {"name": "lattice dynamics at Γ, starting from the crystal as relaxed in PBEsol", "program": "our DFT code", "run_in": "PBEsol", "as_run": ["Our DFT code calculated the vibrations at Γ by perturbation theory in PBEsol, for the relaxed crystal."], "in_general": "The harmonic frequencies at the zone centre of the primitive cell are calculated in the ground state's own method and magnetic order, for a metal or an insulator. They leave out the longitudinal shift, anharmonicity and the rest of the zone, so they can't show that a crystal is stable. Against 15 or more crystals' measurements, r²SCAN's and HSE06's highest frequency was typically 2 or 3% off, more if soft. Our DFT code gives the force constants, or VASP the forces on displaced atoms, from which our own scripts take them. The scripts impose the crystal's symmetry and the acoustic sum rule, and find the modes."}, "notes": ["Our DFT code calculated the vibrations at Γ by perturbation theory in PBEsol, for the relaxed crystal."], "structure": {"origin_choice": 2, "cell": {"a": 6.539}, "sites": [["Sn", "8a", 0.125, 0.125, 0.125]], "relaxed_in": "PBEsol", "starting_structure": "a measured one from the Crystallography Open Database"}, "values": {"lowest_optical_vibration_at_Γ_in_cm⁻¹": 180, "highest_vibration_at_Γ_without_the_longitudinal_shift_in_cm⁻¹": 180}, "notes_on_the_results": {"notes": ["Optical vibrations at Γ in cm⁻¹: 180 (×3).", "The root mean square of all the frequencies at Γ, with the three acoustic ones as zero, is 127 cm⁻¹."]}, "run_times": {"this_calculation": ["Our DFT code, PBEsol DFPT Γ-point phonons with their ground state (2 atoms, 14×14×14 k-mesh): 15 s on 4 vCPUs (Intel Xeon)."]}}